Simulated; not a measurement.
{"formula": "CsY(SeO3)2", "space_group": "Pa-3", "property": "band gap under pressure", "method": {"name": "r²SCAN, from cells of slightly less and more volume with the shape and atoms relaxed, at 0 K", "program": "dft", "known_error": "In our tests of r²SCAN on nine mostly stiff crystals without moments, the gap's dE/d ln V was on average 1.0 eV from the measured one and its dE/dP 7 meV per GPa, though a soft crystal's error per GPa can be many times that."}, "notes": ["The remaining notes are on the crystal's structure and ground state.", "The gap in r²SCAN is typically 20 to 30% too narrow, by our tests."], "structure": {"cell": {"a": 8.857}, "sites": [["Cs", "4a", 0, 0, 0], ["Y", "4b", 0.5, 0.5, 0.5], ["Se", "8c", 0.2379, 0.2379, 0.2379], ["O", "24d", 0.0821, 0.1796, 0.6614]], "relaxed_in": "r²SCAN", "starting_structure": "a measured one from the Crystallography Open Database"}, "values": {"gap_slope_with_pressure_meV_per_GPa": -41.8, "gap_slope_with_log_volume_eV": 1.55, "least_direct_gap_slope_with_log_volume_eV": 1.55, "hydrostatic_bulk_modulus_GPa": 37.1}, "ground_state": {"method": "r²SCAN", "program": "dft", "energy_above_hull_meV_per_atom": 0, "band_gap_eV": 4.61, "magnetic_order": "none"}, "notes_on_the_results": {"notes": ["With 2% less and more volume (steps of 0.02 in ln V), and the shape and atoms relaxed, the pressure changes by +0.81 and −0.68 GPa, which is a bulk modulus of 37.1 GPa.", "The r²SCAN gap changes by −32 meV when squeezed and by +30 meV when stretched, so dE/d ln V is 1.55 eV and dE/dP is −41.8 meV per GPa.", "The gap stays direct, so the least direct gap has nearly the same slope."]}, "run_times": {"this_property": ["r²SCAN relaxation in a fixed cell, 3 runs (40 atoms, 54 k-points): from 18 s (2 steps) to 34 s (5 steps) on 16 vCPUs, summing to 83 s.", "r²SCAN single point with band energies, 3 runs (40 atoms, 3×3×3 k-mesh, bands at 6 k-points): 8 to 10 s each on 16 vCPUs (AMD EPYC), summing to 27 s.", "Together these used 29 vCPU-minutes."]}}